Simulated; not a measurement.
{"formula": "Ni4TiS4", "space_group": "I-42m", "property": "magnetocrystalline anisotropy and orbital moments", "method": {"name": "r²SCAN with spin–orbit coupling, in the projected form, by second variation, summed by tetrahedra, without the spins' canting", "program": "dft", "known_error": "On 20 ferromagnetic metals in our tests, given their measured structures and orders, it had the measured easy direction for 16 and the anisotropy constant within a factor of two for 10, but another order can reverse its sign. r²SCAN has no unique form for spins that can tilt. On 60 random magnets with small cells, in the DFT code but with smearing, older PAW data and coarser k-meshes, the spin–orbit part in its multicollinear form, which we trust less, differed from the projected form's by a median of 21%, and had the other sign for 6."}, "notes": ["The anisotropy is for 0 K, and includes the dipolar energy. We haven't tested the orbital moments against measurements."], "caution": "The crystal's structure or ground state is in some doubt; see the notes after the results.", "structure": {"cell": {"a": 5.21, "c": 10.286}, "sites": [["Ni", "4c", 0, 0.5, 0], ["Ni", "4e", 0, 0, 0.2549], ["Ti", "2a", 0, 0, 0], ["S", "8i", 0.2454, 0.2454, 0.372]], "relaxed_in": "r²SCAN", "starting_structure": "a calculated one from the Alexandria database"}, "values": {"anisotropy_constant_MJ_per_m3": 0.31, "anisotropy_energy_meV_per_magnetic_atom": 0.067, "easy_axis": "c", "direction_is_clear_of_the_k_point_error": true, "orbital_moments_μB": {"spins along c": {"Ni1": 0.026, "Ni2": 0.035}, "spins along a": {"Ni1": 0.028, "Ni2": 0.026}}}, "ground_state": {"method": "r²SCAN", "program": "dft", "energy_above_hull_meV_per_atom": 131, "magnetic_order": "antiferromagnetic", "kind_of_order_is_decided_in_this_method": false}, "notes_on_the_results": {"notes": ["In the calculated order, spins are parallel out to 3.63 Å, and opposed in all of the Ni2–Ni2 pairs at 3.69 Å and in all of the Ni1–Ni2 pairs at 3.70 Å. An element's sites are numbered as they come in the structure. The real crystal's pattern can be another.", "Spin–orbit coupling is added to the collinear state by second variation. In r²SCAN the spin moments within atomic spheres are Ni1 ±0.34, Ni2 ±0.24, S ±0.03 μB.", "The easy axis is c. Spins at right angles to it, along a, cost 0.067 meV per magnetic atom more, so K = 0.306 MJ/m³, to within about 0.096 from the k-points and how they are summed.", "In meV per magnetic atom, the energy along a less that along c is made of +0.0252 from spin–orbit coupling in second variation with smearing, +0.0420 from removing the smearing and −0.0004 from the dipolar fields between the atoms (without a sample's shape). Half the change in each element's spin–orbit energy is Ni +0.0249, Ti +0.0008, S −0.0011. That splits what two elements cause together equally between them, and would add up to the first part if second order were exact. The shares leave out what removing the smearing adds, so they are at best a rough guide to which element causes the anisotropy.", "Orbital moments are means over a site's atoms, projected on orthogonalised (Löwdin) atomic orbitals, in second variation, and positive where parallel to the atom's spin.", "The dipolar part is summed over the spin density of the run without spin–orbit coupling. It leaves out each atom's field on itself, taking an atom to be all the points that lie nearest to it.", "In its projected form, r²SCAN sees the spin density only along the direction that is being tested, so a tilt of the spins away from that direction has no exchange field. Symmetry lets the spins cant when they lie along some of these directions. The projected form leaves out the energy of that canting, which can exceed the whole anisotropy, and reverse its sign.", "The finest k-mesh has 3,888 points. The directions' energies are summed on it by tetrahedra, which have no smearing but converge more slowly with the k-mesh. The density, the spin and orbital moments and the elements' shares have a Gaussian smearing of 0.1 eV. The PAW data and the cutoff, of 528 eV, are the defaults of the DFT code.", "The remaining notes are on the crystal's structure and ground state.", "The magnetic order is undecided, since the lowest states are too close to rank with confidence. DFT often gives a metal weak moments that the real one lacks, so this one's may not be real."]}, "run_times": {"this_property": ["r²SCAN single point (18 atoms, 144 k-points, spin-polarised): 18 s on 8 vCPUs (Intel Xeon).", "NumPy and SciPy, dipolar sum over the spin density: 6 s on 8 vCPUs (Intel Xeon).", "r²SCAN single point with force-theorem magnetic anisotropy, continued from the converged state, 2 runs (18 atoms, 144 k-points, spin-polarised): 4.0 min (1,152-point k-mesh for the non-self-consistent bands) and 8.7 min (3,888-point k-mesh for the non-self-consistent bands) on 8 vCPUs (Intel Xeon).", "Together these used 1.7 vCPU-hours."]}}